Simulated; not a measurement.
{"formula": "ScCu2Al", "space_group": "Fm-3m", "property": "surface energy and work function", "of": {"face": "(1 1 1)", "terminations": ["Cu, with Al at 0.89 Å beneath it as cut", "Sc, with Cu at 0.89 Å beneath it as cut"]}, "method": {"name": "r²SCAN on a slab", "program": "dft", "known_error": "In our r²SCAN tests, work functions were 0.2 eV too low on average and up to 0.7 (37 faces of 16 crystals), and five elements' mean surface energies within 21% of measurement; compounds' are untested."}, "notes": ["The surface stress is rough: in our test on one face of a metal, it went from 0.8 to 1.9 N/m with the mesh and the thickness.", "The cut breaks 24.4 Sc–Cu (2.67 Å), 18.3 Cu–Cu (3.08 Å), 18.3 Sc–Al (3.08 Å) and 12.2 Cu–Al (2.67 Å) bonds per nm², for the two new faces together.", "The slab's two sides differ, so its energy and stress are their means, and any pair of numbers is in the order of the terminations.", "The slab is bare and stoichiometric. A learned potential (PET-OMat) chose its cut and starting positions, from which r²SCAN relaxed it, with its middle held. A reconstruction may have been missed, and no other thickness was tried."], "structure": {"cell": {"a": 6.159}, "sites": [["Sc", "4a", 0, 0, 0], ["Cu", "8c", 0.25, 0.25, 0.25], ["Al", "4b", 0.5, 0.5, 0.5]], "relaxed_in": "r²SCAN", "starting_structure": "a calculated one from the Materials Project", "slab": {"atoms": 16, "thickness_A": 14.2, "surface_cell": {"a": 4.36, "b": 4.36, "gamma": 120.0}}}, "values": {"mean_surface_energy_J_per_m2": 1.68, "work_function_eV": [4.11, 2.71], "mean_tensile_surface_stress_averaged_over_directions_N_per_m": 3.1, "outer_atoms_move_out_from_slab_middle_A": [{"Cu": -0.17}, {"Sc": 0.0}]}, "ground_state": {"method": "r²SCAN", "program": "dft", "energy_above_hull_meV_per_atom": 0, "magnetic_order": "none"}, "run_times": {"this_property": ["The learned potential PET-OMat, first guess at the structure, which DFT may not use (4 atoms): 8 s on 4 vCPUs (Intel Xeon).", "The learned potential PET-OMat, screening and relaxations of candidate slabs, 3 runs (at most 112 atoms): from 30 s (1 face) to 1.7 min (8 faces) on 16 vCPUs (AMD EPYC), summing to 2.7 min.", "r²SCAN relaxation in a fixed cell, 4 runs (cell with vacuum): from 14 s (20 atoms, 81 k-points, 4 steps) to 42 s (40 atoms, 45 k-points, 5 steps) on 16 vCPUs (AMD EPYC), summing to 1.7 min.", "r²SCAN single point, 4 runs: from 18 s (20 atoms, 169 k-points, cell with vacuum) to 58 s (40 atoms, 91 k-points, cell with vacuum) on 16 vCPUs (AMD EPYC), summing to 2.3 min.", "r²SCAN single point, 4 runs: from 23 s (4 atoms, 3,211 k-points) to 47 s (4 atoms, 3,510 k-points) on 4 vCPUs (AMD EPYC), summing to 2.4 min.", "Together these used 2.0 vCPU-hours.", "These runs were for 4 cuts of its faces together."]}}